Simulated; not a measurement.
{"formula": "C15H16INORu", "space_group": "P-1", "property": "electric field gradients and quadrupole couplings", "method": {"name": "r²SCAN+rVV10", "program": "dft", "known_error": "In our tests on 74 crystals, 83 quadrupole couplings of various elements lay typically 10% from the measured ones, and within 25% four times in five, though small ones can be far off."}, "notes": ["The gradients are for atoms at rest. Vzz is the tensor's principal value of largest size. A coupling is the size of eQVzz/h, for the isotope's tabulated quadrupole moment Q (Stone, IAEA, INDC(NDS)-0833, 2021). A site's number counts its element's sites in the structure's order.", "Spin–orbit coupling is left out, which can move the gradients at and beside I. In our tests it moved some heavy elements' by next to nothing, and Bi's in Bi₂Se₃ by over half.", "Our tests had no ²H, and no ¹⁴N in a molecule. Where water or a CH₃, NH₃ or NH₄ group turns, a measured coupling is an average, and can be far smaller.", "The remaining notes are on the crystal's structure and ground state.", "In a crystal of molecules, the gap in r²SCAN+rVV10 was typically 35 to 45% narrower than by G₀W₀ in our tests."], "caution": "Some of these results are doubtful; see the notes after them.", "structure": {"cell": {"a": 8.322, "b": 9.063, "c": 10.439, "alpha": 82.63, "beta": 86.34, "gamma": 63.82}, "sites": [["N", "2i", 0.121, 0.0517, 0.2001], ["H", "2i", -0.0062, 0.7251, 0.0885], ["H", "2i", 0.0619, 0.1854, 0.5429], ["H", "2i", 0.0959, 0.455, 0.801], ["H", "2i", 0.1229, 0.9243, 0.549], ["H", "2i", 0.177, 0.6571, 0.8666], ["H", "2i", 0.2048, 0.5338, 0.2931], ["H", "2i", 0.2405, 0.0035, 0.8573], ["H", "2i", 0.2658, 0.7604, 0.4609], ["H", "2i", 0.3022, 0.3085, 0.5044], ["H", "2i", 0.3172, 0.6714, 0.1008], ["H", "2i", 0.3256, 0.7449, 0.8208], ["H", "2i", 0.3553, 0.8317, 0.5754], ["H", "2i", 0.3846, 0.8865, 0.1708], ["H", "2i", 0.3911, 0.4312, 0.7477], ["H", "2i", 0.4196, 0.4634, 0.5786], ["H", "2i", 0.5108, 0.5447, 0.6842], ["Ru", "2i", 0.202, 0.2146, 0.2776], ["C", "2i", 0.0243, 0.5317, 0.716], ["C", "2i", 0.0307, 0.8148, 0.1211], ["C", "2i", 0.0535, 0.9155, 0.8112], ["C", "2i", 0.0615, 0.2743, 0.4634], ["C", "2i", 0.0701, 0.6464, 0.6362], ["C", "2i", 0.1, 0.0341, 0.8483], ["C", "2i", 0.1376, 0.4599, 0.3327], ["C", "2i", 0.1881, 0.3428, 0.4441], ["C", "2i", 0.1993, 0.7465, 0.7953], ["C", "2i", 0.2087, 0.7849, 0.1279], ["C", "2i", 0.2245, 0.6825, 0.6612], ["C", "2i", 0.243, 0.8068, 0.5554], ["C", "2i", 0.2474, 0.9051, 0.1675], ["C", "2i", 0.397, 0.5198, 0.6683], ["C", "2i", 0.4228, 0.0456, 0.322], ["O", "2i", 0.4377, 0.0565, 0.6443], ["I", "2i", 0.3241, 0.2867, 0.0395]], "relaxed_in": "r²SCAN+rVV10", "starting_structure": "a measured one from the Crystallography Open Database"}, "values": {"sites": {"N": {"Vzz_1e21_V_per_m2": -4.59, "asymmetry": 0.1, "isotope": "14N", "quadrupole_coupling_size_MHz": 2.27, "highest_NQR_line_MHz": 1.76}, "H1": {"Vzz_1e21_V_per_m2": 2.79, "asymmetry": 0.03, "isotope": "2H", "quadrupole_coupling_size_MHz": 0.193, "highest_NQR_line_MHz": 0.146}, "H2": {"Vzz_1e21_V_per_m2": 2.98, "asymmetry": 0.05, "isotope": "2H", "quadrupole_coupling_size_MHz": 0.206, "highest_NQR_line_MHz": 0.157}, "H3": {"Vzz_1e21_V_per_m2": 2.86, "asymmetry": 0.08, "isotope": "2H", "quadrupole_coupling_size_MHz": 0.198, "highest_NQR_line_MHz": 0.152}, "H4": {"Vzz_1e21_V_per_m2": 2.84, "asymmetry": 0.01, "isotope": "2H", "quadrupole_coupling_size_MHz": 0.197, "highest_NQR_line_MHz": 0.148}, "H5": {"Vzz_1e21_V_per_m2": 2.62, "asymmetry": 0.04, "isotope": "2H", "quadrupole_coupling_size_MHz": 0.181, "highest_NQR_line_MHz": 0.138}, "H6": {"Vzz_1e21_V_per_m2": 2.98, "asymmetry": 0.06, "isotope": "2H", "quadrupole_coupling_size_MHz": 0.206, "highest_NQR_line_MHz": 0.157}, "H7": {"Vzz_1e21_V_per_m2": 2.82, "asymmetry": 0.07, "isotope": "2H", "quadrupole_coupling_size_MHz": 0.195, "highest_NQR_line_MHz": 0.149}, "H8": {"Vzz_1e21_V_per_m2": 2.78, "asymmetry": 0.02, "isotope": "2H", "quadrupole_coupling_size_MHz": 0.192, "highest_NQR_line_MHz": 0.145}, "H9": {"Vzz_1e21_V_per_m2": 2.96, "asymmetry": 0.04, "isotope": "2H", "quadrupole_coupling_size_MHz": 0.205, "highest_NQR_line_MHz": 0.156}, "H10": {"Vzz_1e21_V_per_m2": 2.83, "asymmetry": 0.05, "isotope": "2H", "quadrupole_coupling_size_MHz": 0.195, "highest_NQR_line_MHz": 0.149}, "H11": {"Vzz_1e21_V_per_m2": 2.62, "asymmetry": 0.06, "isotope": "2H", "quadrupole_coupling_size_MHz": 0.181, "highest_NQR_line_MHz": 0.139}, "H12": {"Vzz_1e21_V_per_m2": 2.79, "asymmetry": 0.03, "isotope": "2H", "quadrupole_coupling_size_MHz": 0.193, "highest_NQR_line_MHz": 0.146}, "H13": {"Vzz_1e21_V_per_m2": 2.83, "asymmetry": 0.09, "isotope": "2H", "quadrupole_coupling_size_MHz": 0.196, "highest_NQR_line_MHz": 0.151}, "H14": {"Vzz_1e21_V_per_m2": 2.77, "asymmetry": 0.04, "isotope": "2H", "quadrupole_coupling_size_MHz": 0.191, "highest_NQR_line_MHz": 0.145}, "H15": {"Vzz_1e21_V_per_m2": 2.83, "asymmetry": 0.02, "isotope": "2H", "quadrupole_coupling_size_MHz": 0.196, "highest_NQR_line_MHz": 0.148}, "H16": {"Vzz_1e21_V_per_m2": 2.79, "asymmetry": 0.03, "isotope": "2H", "quadrupole_coupling_size_MHz": 0.193, "highest_NQR_line_MHz": 0.146}, "Ru": {"Vzz_1e21_V_per_m2": 12.4, "asymmetry": 0.55, "isotope": "101Ru", "quadrupole_coupling_size_MHz": 138, "highest_NQR_line_MHz": 39.3}, "C1": {"Vzz_1e21_V_per_m2": 2.01, "asymmetry": 0.44}, "C2": {"Vzz_1e21_V_per_m2": 3.86, "asymmetry": 0.02}, "C3": {"Vzz_1e21_V_per_m2": -2.59, "asymmetry": 0.95}, "C4": {"Vzz_1e21_V_per_m2": 2.31, "asymmetry": 0.31}, "C5": {"Vzz_1e21_V_per_m2": 3.2, "asymmetry": 0.12}, "C6": {"Vzz_1e21_V_per_m2": 2.96, "asymmetry": 0.21}, "C7": {"Vzz_1e21_V_per_m2": 2.58, "asymmetry": 0.28}, "C8": {"Vzz_1e21_V_per_m2": 2.97, "asymmetry": 0.28}, "C9": {"Vzz_1e21_V_per_m2": -1.08, "asymmetry": 0.7}, "C10": {"Vzz_1e21_V_per_m2": 2.95, "asymmetry": 0.08}, "C11": {"Vzz_1e21_V_per_m2": -0.51, "asymmetry": 0.6}, "C12": {"Vzz_1e21_V_per_m2": 0.59, "asymmetry": 0.33}, "C13": {"Vzz_1e21_V_per_m2": -2.96, "asymmetry": 0.86}, "C14": {"Vzz_1e21_V_per_m2": 0.79, "asymmetry": 0.18}, "C15": {"Vzz_1e21_V_per_m2": -6.0, "asymmetry": 0.06}, "O": {"Vzz_1e21_V_per_m2": -0.68, "asymmetry": 0.7, "isotope": "17O", "quadrupole_coupling_size_MHz": 0.423, "highest_NQR_line_MHz": 0.117}, "I": {"Vzz_1e21_V_per_m2": 53.9, "asymmetry": 0.03, "Vzz_axis": "towards a neighbouring Ru", "isotope": "127I", "quadrupole_coupling_size_MHz": 897, "highest_NQR_line_MHz": 269}}}, "ground_state": {"method": "r²SCAN+rVV10", "program": "dft", "energy_above_hull_meV_per_atom": 162, "magnetic_order": "none"}, "notes_on_the_results": {"notes": ["By Löwdin's projections, I's p orbital along the axis of Vzz holds 1.57 electrons, and the two across it 1.95 each on average. These counts move charge from anions to cations, so they compare only between sites with like neighbours, and to about 0.03 electron. In our tests such counts followed large changes of a gradient, but not always those of about 10%.", "Where the asymmetry is near 1, Vzz's sign and axis say little.", "The remaining notes are on the crystal's structure and ground state.", "Its volume ends 7% smaller than in the measured structure from which it began. The calculation leaves out thermal and zero-point expansion."]}, "run_times": {"this_property": ["r²SCAN+rVV10 single point with electric field gradients (70 atoms, 60 k-points): 43 s on 16 vCPUs (Intel Xeon).", "r²SCAN+rVV10 single point (70 atoms, 60 k-points): 60 s on 16 vCPUs (Intel Xeon).", "Together these used 27 vCPU-minutes."]}}